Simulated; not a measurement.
{"formula": "CaIr2O6", "space_group": "P-31m", "property": "surface energy and band edges", "of": {"face": "(1 0 -1 1)", "termination": "O, with O at 0.21 Å and Ir at 0.59 Å beneath it as cut"}, "method": {"name": "r²SCAN on a slab, with HSE06 for the band edges that are marked so", "program": "dft", "known_error": "Magnets with a gap are untested, and on ten faces of other crystals ionisation energies were on average 0.8 eV too low in r²SCAN and 0.4 eV off in HSE06, and up to 1.7 and 1.1 too low."}, "notes": ["The slab was started in the crystal's magnetic order, and no other was tried at the face.", "The band edges are the crystal's own, and leave out the face's states in the gap.", "The moments are sizes, for each element's outermost atoms, however deep those lie. Each is within a sphere whose radius is about 0.4 of its atom's shortest bond, so a change in that bond at the face changes the value by that alone.", "The cut breaks 5.8 Ca–O (2.38 Å) and 5.8 Ir–O (1.96 Å) bonds per nm², for the two new faces together.", "The slab's atoms weren't shaken in DFT, so any distortion that orders the orbitals at the face may have been missed. In our tests with a U on six faces whose ions have a choice of orbitals, shaking lowered two surface energies, by 12 and 23%.", "The slab is bare and stoichiometric. A learned potential (PET-OMat) chose its cut and starting positions, from which r²SCAN relaxed it, with its middle held. A reconstruction may have been missed.", "The remaining notes are on the crystal's structure and ground state.", "The ground state's two gaps alone don't show whether spin–orbit coupling has inverted the bands.", "With spin–orbit coupling a gap in r²SCAN is usually too narrow, unless the bands are inverted, so it needn't be nearer the real one than the gap without.", "The magnetic orders were compared without spin–orbit coupling, which is strong on Ir, and can change which is lowest.", "r²SCAN can choose the wrong magnetic order, or give one to a crystal that really has none."], "caution": "Some of these results are doubtful; see the notes after them.", "values": {"surface_energy_J_per_m2": 1.06, "ionisation_energy_eV": 5.63, "electron_affinity_eV": 5.16, "ionisation_energy_hse06_eV": 6.33, "electron_affinity_hse06_eV": 4.87, "gap_at_face_eV": 0.28, "filled_surface_states_above_valence_top_eV": 0.19, "tensile_surface_stress_averaged_over_directions_N_per_m": 0.5, "outer_atoms_move_out_from_slab_middle_A": {"O": -0.11}, "moment_within_spheres_of_topmost_atoms_μB": {"Ir": 0.49}, "their_moment_within_spheres_in_the_crystal_μB": {"Ir": 0.73}}, "structure": {"cell": {"a": 5.214, "c": 4.92}, "sites": [["Ca", "1a", 0, 0, 0], ["Ir", "2d", "1/3", "2/3", 0.5], ["O", "6k", 0.3651, 0, 0.2882]], "relaxed_in": "r²SCAN", "starting_structure": "a calculated one, made by putting other elements into a structure from the Materials Project or the Crystallography Open Database and relaxing it with the learned potential PET-OMat", "slab": {"atoms": 54, "thickness_A": 20.1, "surface_cell": {"a": 5.14, "b": 7.19, "gamma": 110.8}}}, "ground_state": {"method": "r²SCAN", "program": "dft", "energy_above_hull_meV_per_atom": 15, "magnetic_order": "antiferromagnetic", "kind_of_order_is_decided_in_this_method": false}, "notes_on_the_results": {"notes": ["The values leave out spin–orbit coupling, which takes the crystal's gap from 0.47 to 0.21 eV, and can move both band edges. If it inverts the bands, the real face may have states that cross the gap.", "The remaining notes are on the crystal's structure and ground state.", "Another structure of this formula, one built by analogy with a form of CaTa₂O₆, in space group Pnma, lies 11 meV per atom below the crystal.", "The magnetic order is undecided, since the states that were compared may fill their orbitals differently.", "In its magnetic order, a distortion strains the crystal by up to 1.4% and shifts atoms by up to 0.02 Å, which is averaged out in the structure that is given.", "Without a U, the gap in r²SCAN of a compound with moments on an open d shell can be several times too narrow.", "By the formula's charges, its Ir has four 5d electrons, and in an octahedron spin–orbit coupling usually leaves such an ion with no moment (J = 0). So the real crystal may well have no moments on Ir, and no order of them. In our tests K₂OsBr₆ and Ba₂YIrO₆ kept their moments even with the coupling, though both are really non-magnetic (Warzanowski et al., doi:10.1103/PhysRevB.108.125120, 2023; and Hammerath et al., arXiv:1707.06027, 2017)."]}, "run_times": {"this_property": ["The learned potential PET-OMat, first guess at the structure, which DFT may not use (18 atoms): 11 s on 4 vCPUs (AMD EPYC).", "The learned potential PET-OMat, screening and relaxations of candidate slabs, 4 runs: from 87 s (at most 96 atoms, 1 face) to 4.7 min (at most 200 atoms, 4 faces) on 16 vCPUs (AMD EPYC), summing to 13 min.", "r²SCAN single point, 15 runs (spin-polarised): from 13 s (18 atoms, 168 k-points) to 6.9 min (90 atoms, 24 k-points, cell with vacuum) on 16 vCPUs, summing to 31 min.", "r²SCAN single point (90 atoms, 66 k-points, spin-polarised, cell with vacuum): 4.7 min on 32 vCPUs (AMD EPYC).", "r²SCAN relaxation in a fixed cell, 8 runs (spin-polarised, cell with vacuum): from 97 s (54 atoms, 15 k-points, 8 steps) to 6.4 min (90 atoms, 28 k-points, 5 steps) on 16 vCPUs, summing to 28 min.", "HSE06 single point with band energies (18 atoms, 36 k-points, bands at 7 k-points, spin-polarised): 50 s on 16 vCPUs (AMD EPYC).", "r²SCAN single point with band energies (18 atoms, 36 k-points, bands at 1 k-point, spin-polarised): 16 s on 4 vCPUs (Intel Xeon).", "r²SCAN single point with band energies, 3 runs (spin-polarised): from 9 s (18 atoms, 90 k-points, bands at 1 k-point) to 4.3 min (90 atoms, 24 k-points, bands at 18 k-points, cell with vacuum) on 16 vCPUs (AMD EPYC), summing to 7.8 min.", "HSE06 single point, unfinished, 2 runs (54 atoms, spin-polarised, cell with vacuum): 5.0 h (8 k-points) and 6.7 h (12 k-points) on 16 vCPUs (AMD EPYC).", "HSE06 single point (36 atoms, 12 k-points, spin-polarised, cell with vacuum): 35 min on 16 vCPUs (AMD EPYC).", "Together these used 220 vCPU-hours.", "These runs were for 4 cuts of its faces together."]}}